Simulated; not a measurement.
{"formula": "AgAsTeO6", "space_group": "P-31c", "property": "Seebeck coefficient against doping and temperature", "of": {"carriers": "holes"}, "method": {"name": "Boltzmann equation at a constant relaxation time, on HSE06's bands with spin–orbit coupling, as our own script fitted them to its levels and r²SCAN's", "program": "The DFT code and BoltzTraP2 26.3.1", "known_error": "In our tests on 16 doped crystals with gaps under 1 eV in r²SCAN, it missed 66 measured coefficients by 20 μV/K in the median, and nine in ten by under 70. Our checks add no k-points between the lines that a note describes, so a value can occasionally be off by several times what they show, above all where many bands cross near an edge, as in a supercell."}, "notes": ["Each mass is that of one parabolic band with as many holes and the same conductivity or Seebeck coefficient.", "The values without an axis are for grains of all orientations side by side.", "While one sign of carrier conducts, the coefficient depends on how the relaxation time changes with energy, and not on its length. The second set of values has scattering in proportion to the density of states, which in doped crystals missed measurements by more, nearly always falling short, and sometimes had the wrong sign.", "Doping only moves the Fermi level in the static crystal's bands, which is crude at 10²¹ per cm³. Phonon drag and polarons are left out, and whether the crystal can be so doped or so heated isn't calculated.", "The remaining notes are on the crystal's structure and ground state.", "r²SCAN puts Cu's and Ag's filled d levels too high, so such a compound's gap is typically 0.8 to 1.5 eV too narrow, and can close."], "caution": "Some of these results are doubtful; see the notes after them.", "structure": {"cell": {"a": 5.023, "c": 10.606}, "sites": [["Ag", "2b", 0, 0, 0], ["As", "2c", "1/3", "2/3", 0.25], ["Te", "2d", "2/3", "1/3", 0.25], ["O", "12i", 0.0135, 0.3848, 0.1504]], "relaxed_in": "r²SCAN", "starting_structure": "a calculated one from the Alexandria database"}, "values": {"net_doping_per_cm3": [1e+18, 1e+19, 1e+20, 1e+21], "seebeck_coefficient_microvolt_per_K": {"300 K": [760, 562, 364, 170], "600 K": [814, 616, 418, 218], "900 K": [840, 641, 443, 243]}, "seebeck_coefficient_with_scattering_by_density_of_states_microvolt_per_K": {"300 K": [709, 511, 318, 149], "600 K": [795, 597, 399, 204], "900 K": [828, 630, 431, 233]}, "seebeck_coefficient_by_axis_microvolt_per_K": {"a": {"300 K": [758, 559, 362, 169], "600 K": [812, 613, 415, 216], "900 K": [836, 638, 440, 240]}, "c": {"300 K": [762, 564, 366, 173], "600 K": [818, 619, 421, 222], "900 K": [843, 645, 446, 247]}}, "conductivity_over_relaxation_time_1e18_per_ohm_m_s": {"300 K": [0.017, 0.17, 1.7, 17], "600 K": [0.015, 0.15, 1.5, 14], "900 K": [0.013, 0.13, 1.3, 12]}, "conductivity_over_relaxation_time_by_axis_1e18_per_ohm_m_s": {"a": {"300 K": [0.014, 0.14, 1.4, 13], "600 K": [0.011, 0.11, 1.1, 11], "900 K": [0.0096, 0.096, 0.96, 9.2]}, "c": {"300 K": [0.024, 0.24, 2.4, 24], "600 K": [0.021, 0.21, 2.1, 21], "900 K": [0.019, 0.19, 1.8, 18]}}, "fermi_level_below_the_valence_band_top_eV": {"300 K": [-0.16, -0.1, -0.03, 0.04], "600 K": [-0.37, -0.25, -0.13, 0.0], "900 K": [-0.61, -0.43, -0.25, -0.06]}, "conductivity_mass_in_electron_masses": {"300 K": [1.6, 1.6, 1.6, 1.7], "600 K": [1.9, 1.9, 1.9, 2.0], "900 K": [2.2, 2.2, 2.2, 2.3]}, "seebeck_mass_in_electron_masses": {"300 K": [7.9, 7.9, 7.8, 7.4], "600 K": [6.0, 6.0, 6.0, 5.6], "900 K": [4.9, 4.9, 4.8, 4.6]}, "highest_power_factor_over_relaxation_time_1e10_W_per_m_K2_s": {"300 K": 48, "600 K": 68, "900 K": 72}, "doping_at_that_power_factor_per_cm3": {"300 K": 1e+21, "600 K": 1e+21, "900 K": 1e+21}, "seebeck_coefficient_at_that_power_factor_microvolt_per_K": {"300 K": 170, "600 K": 218, "900 K": 243}, "gap_of_these_bands_eV": 2.06}, "ground_state": {"method": "r²SCAN", "program": "dft", "energy_above_hull_meV_per_atom": 0, "magnetic_order": "none"}, "notes_on_the_results": {"notes": ["The bands are r²SCAN's, corrected by a fit to HSE06's own levels at 38 k-points. Near the edges the fit misses a point that is left out of it by about 2 meV, on average.", "The bands have a gap of 2.06 eV, against a gap of 0.81 eV in r²SCAN with spin–orbit coupling.", "Within 0.3 eV of their top, the valence bands have maxima at Γ (one valley), at Γ (one valley, 0.03 eV lower) and at a point near k = (0.33, 0.33, 0.28) (2 valleys, 0.05 eV lower). Here k is in the reciprocal axes of the conventional cell. Valleys with a barrier of under 15 meV between them count as one. Where two bands cross, the interpolation can make the crossing look like a valley.", "The sums count the calculated bands' states within 1.2 eV of the band edges, with BoltzTraP2's limit on the Fermi function's argument (fd._FD_XMAX) set to 60. For the second set, our script finds the mean squared velocity at each energy in bins of 0.005 meV, on up to eight randomly shifted k-meshes.", "BoltzTraP2 interpolated the bands from 394 k-points that symmetry leaves distinct, and misses further points near the edges by about 2 meV. The crystal's lattice planes lie up to 10.6 Å apart, so each k-point near a band edge was put on a line of 16 across the zone, at right angles to those planes. As a check, the sums were repeated with lines of half as many, and with a Fourier series that is smoother from one line to the next, each time with other random shifts. That changes the given tables of Seebeck coefficients and conductivities by 4% or less, with a coefficient's size taken as at least 86 μV/K and at most 500.", "The highest power factor is sought among the dopings of 10¹⁷ to 10²¹ per cm³ that give the coefficient the carriers' own sign, and leave the Fermi level within 0.5 eV of the gap. At 300, 600 and 900 K it is still rising at one of those limits."]}, "run_times": {"this_property": ["r²SCAN+SOC single point with band energies, 6 runs (18 atoms, 108 k-points): from 13 s (bands at 6 k-points) to 32 s (bands at 69 k-points) on 16 vCPUs, summing to 2.1 min.", "Gaussian-process model of a hybrid's correction to the bands, 3 runs: 1 to 2 s each on 4 vCPUs (AMD EPYC), summing to 4 s.", "HSE06+SOC single point with band energies, 5 runs (18 atoms, 32 k-points, bands at 6 k-points, light settings): 79 s to 1.8 min each on 32 vCPUs (AMD EPYC), summing to 8.0 min.", "r²SCAN+SOC single point with band energies, 3 runs (18 atoms, 108 k-points): from 29 s (bands at 77 k-points) to 2.1 min (bands at 78 k-points) on 16 vCPUs (Intel Xeon), summing to 4.5 min.", "BoltzTraP2, band interpolation and Boltzmann transport, 3 runs (18 atoms, 8 bands): from 12 s to 21 s (both of those: 394 irreducible k-points) on 4 vCPUs (AMD EPYC), summing to 48 s.", "BoltzTraP2, band interpolation and search for valleys (18 atoms, 8 bands, 167 irreducible k-points): 3 s on 4 vCPUs (AMD EPYC).", "Together these used 6.1 vCPU-hours."]}}